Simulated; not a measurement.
{"formula": "C3H5CdNO2S", "space_group": "P2_12_12_1", "property": "band gap under pressure", "method": {"name": "r²SCAN+rVV10, from cells of slightly less and more volume with the shape and atoms relaxed, at 0 K", "program": "dft", "known_error": "In our tests of r²SCAN on nine mostly stiff crystals without moments, the gap's dE/d ln V was on average 1.0 eV from the measured one and its dE/dP 7 meV per GPa, though a soft crystal's error per GPa can be many times that."}, "notes": ["The remaining notes are on the crystal's structure and ground state.", "The gap in r²SCAN+rVV10 is typically 20 to 30% too narrow, by our tests."], "values": {"gap_slope_with_pressure_meV_per_GPa": 52.4, "gap_slope_with_log_volume_eV": -1.86, "least_direct_gap_slope_with_log_volume_eV": -1.15, "hydrostatic_bulk_modulus_GPa": 35.5}, "structure": {"cell": {"a": 5.583, "b": 9.466, "c": 9.488}, "sites": [["N", "4a", 0.0506, 0.007, 0.4244], ["H", "4a", 0.0048, 0.3983, 0.4532], ["H", "4a", 0.0158, 0.4659, 0.1667], ["H", "4a", 0.0678, 0.4905, 0.6116], ["H", "4a", 0.1466, 0.6979, 0.0739], ["H", "4a", 0.1955, 0.065, 0.3944], ["Cd", "4a", 0.1472, 0.8374, 0.5919], ["C", "4a", 0.0476, 0.6429, 0.8623], ["C", "4a", 0.1251, 0.6011, 0.0115], ["C", "4a", 0.1302, 0.4696, 0.5048], ["O", "4a", 0.1128, 0.0737, 0.6987], ["O", "4a", 0.1647, 0.745, 0.8099], ["S", "4a", 0.1305, 0.6351, 0.4042]], "relaxed_in": "r²SCAN+rVV10", "starting_structure": "a measured one from the Crystallography Open Database"}, "ground_state": {"method": "r²SCAN+rVV10", "program": "dft", "energy_above_hull_meV_per_atom": 152, "band_gap_eV": 3.73, "magnetic_order": "none"}, "notes_on_the_results": {"notes": ["With 2% less and more volume (steps of 0.02 in ln V), and the shape and atoms relaxed, the pressure changes by +0.76 and −0.66 GPa, which is a bulk modulus of 35.5 GPa. Each 1% of volume changes a by 0.29%, b by 0.21% and c by 0.50%.", "The r²SCAN+rVV10 gap changes by +37 meV when squeezed and by −37 meV when stretched, so dE/d ln V is −1.86 eV and dE/dP is 52.4 meV per GPa.", "The least direct gap changes by +23 meV when squeezed and by −23 meV when stretched, so its dE/d ln V is −1.15 eV and its dE/dP is 32.4 meV per GPa."]}, "run_times": {"this_property": ["r²SCAN+rVV10 relaxation in a fixed cell, 6 runs (52 atoms, 72 k-points): from 43 s (4 steps) to 85 s (8 steps) on 16 vCPUs (AMD EPYC), summing to 6.2 min.", "r²SCAN+rVV10 single point with band energies, 3 runs (52 atoms): from 32 s (16 k-points, bands at 69 k-points) to 35 s (24 k-points, bands at 65 k-points) on 16 vCPUs (AMD EPYC), summing to 1.7 min.", "Together these used 2.1 vCPU-hours."]}}